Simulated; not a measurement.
{"formula": "C6H7CdI2NO", "space_group": "P-1", "property": "relaxed structure and formation energy", "method": {"name": "r²SCAN+rVV10", "program": "dft", "known_error": "On molecular and organic crystals with hydrogen in our tests, none with a Hubbard U, it put 14 formation energies 0.1 eV per atom below their measured enthalpies, and made volumes 5% too small, on average. Its competing phases and elements may have used any of our builds. Put on one zero, their energies agreed within 0.13 meV per atom in nine of ten, but about one magnetic run in fifty ended in another state."}, "notes": ["The values with spin–orbit coupling rest on a further run, with no atom moved. All the others leave it out.", "The hull is built from a list of measured and predicted phases of these elements, in the same method. Most of those were relaxed by a learned potential and then loosely by DFT, which in a few left the potential's cell as it was.", "The formation energy leaves out zero-point energy, which matters with so much hydrogen.", "An organic compound can lie far above the hull and still keep, since its bonds change only over high barriers.", "The groups are judged by their atoms' distances, and leave out bonds to metals.", "A label such as H1 counts that element's sites, in the structure's order.", "The formation energy is relative to N₂ molecules, H₂ molecules, hcp Cd, graphite, O₂ molecules and solid I₂.", "Our list of phases has no other structure of this formula, so none was compared.", "The gap in r²SCAN+rVV10 is typically 20 to 30% too narrow, by our tests.", "With spin–orbit coupling a gap in r²SCAN+rVV10 is usually too narrow, so it needn't be nearer the real one than the gap without."], "values": {"formation_energy_eV_per_atom": -0.195, "energy_above_hull_meV_per_atom": 239, "cohesive_energy_eV_per_atom": 4.33, "band_gap_eV": 2.95, "gap_is_direct": false, "least_direct_gap_eV": 2.97, "density_g_per_cm3": 2.97, "volume_Å3_per_atom": 14.75, "magnetic_order": "none", "formation_energy_with_spin_orbit_eV_per_atom": -0.193, "band_gap_with_spin_orbit_eV": 2.8, "least_direct_gap_with_spin_orbit_eV": 2.83, "covalent_groups_of_non_metals_per_formula_unit": {"C6H7NO": 1}, "dimensions_of_bonding": 1, "is_polar": false, "nearest_neighbours_Å": {"H–C": 1.08, "N–O": 1.33, "C–C": 1.37, "Cd–O": 2.28, "Cd–I": 2.74}, "neighbours": {"N": "1 O at 1.33 Å and 2 C at 1.35 Å", "H1, H2, H3, H4, H5, H6 and H7": "1 C at 1.08 to 1.09 Å", "Cd": "2 O at 2.28 and 2.38 Å (69° apart) and 3 I (1 at 2.74, 1 at 2.82 and 1 at 2.96 Å) [distorted CdO₂I₃ trigonal bipyramid]", "C1 and C2": "1 H at 1.08 Å, 1 N at 1.35 Å and 1 C at 1.37 to 1.38 Å (N–C–C 120°)", "C3 and C4": "1 H at 1.08 Å and 2 C at 1.37 to 1.40 Å (C–C–C 121°)", "C5": "3 C (2 at 1.40 and 1 at 1.49 Å)", "C6": "3 H at 1.09 Å and 1 C at 1.49 Å", "O": "1 N at 1.33 Å and 2 Cd at 2.28 and 2.38 Å", "I1": "1 Cd at 2.74 Å", "I2": "2 Cd at 2.82 and 2.96 Å (84° apart)"}, "shortest_distances_of_other_pairs_Å": {"N–Cd": 3.22, "Cd–Cd": 3.84}, "lowest_mixture_of_other_formulas": [{"formula": "Cd(NH3)2I2", "space_group": "C2/m", "share_of_atoms": 0.306, "formation_energy_eV_per_atom": -0.53, "structure_is_by_analogy": true}, {"formula": "C", "share_of_atoms": 0.306}, {"formula": "H2O", "space_group": "R-3", "share_of_atoms": 0.167, "formation_energy_eV_per_atom": -1.067, "structure_is_from": "the Materials Project"}, {"formula": "CH4", "space_group": "I-43m", "share_of_atoms": 0.139, "formation_energy_eV_per_atom": -0.258, "structure_is_from": "the Materials Project"}, {"formula": "CdI2", "space_group": "P6_3mc", "share_of_atoms": 0.083, "formation_energy_eV_per_atom": -0.71, "structure_is_from": "the Materials Project"}], "energy_above_that_mixture_meV_per_atom": 239}, "measured": ["Measured at an unlisted temperature: a = 7.058 Å, b = 8.403 Å, c = 9.875 Å, α = 102.63°, β = 96.05° and γ = 103.51° (Zhang and Shi, Acta Crystallographica E, 2007; COD 2213886). The relaxed volume is 3.2% smaller. In the measured cell, the relaxed fractional coordinates put every atom but H within 0.23 Å of its measured place, and every H within 0.48 Å. A measured place of H is often rough, above all where it was found with X-rays, which hardly see H and put it too near the atom that it is bonded to.", "Measured: volume 15.22 Å³/atom (293 K, diffraction)."], "structure": {"cell": {"a": 6.904, "b": 8.358, "c": 9.89, "alpha": 104.16, "beta": 96.58, "gamma": 102.86}, "sites": [["N", "2i", 0.1543, 0.2837, 0.203], ["H", "2i", 0.1446, 0.1768, 0.3695], ["H", "2i", 0.1655, 0.3989, 0.0408], ["H", "2i", 0.2412, 0.8519, 0.4837], ["H", "2i", 0.2579, 0.4628, 0.5518], ["H", "2i", 0.2824, 0.6933, 0.2077], ["H", "2i", 0.3716, 0.7724, 0.6067], ["H", "2i", 0.4929, 0.8465, 0.4759], ["Cd", "2i", 0.2462, 0.038, 0.9258], ["C", "2i", 0.1781, 0.2969, 0.3428], ["C", "2i", 0.1897, 0.4236, 0.1549], ["C", "2i", 0.24, 0.456, 0.44], ["C", "2i", 0.2535, 0.5837, 0.2494], ["C", "2i", 0.2805, 0.6041, 0.3953], ["C", "2i", 0.3505, 0.7777, 0.4972], ["O", "2i", 0.0929, 0.1287, 0.1111], ["I", "2i", 0.1722, 0.1853, 0.7132], ["I", "2i", 0.3657, 0.7324, 0.9056]], "relaxed_in": "r²SCAN+rVV10", "before_relaxation": {"source": "a measured one from the Crystallography Open Database", "space_group": "P-1", "cell": {"a": 7.058, "b": 8.403, "c": 9.875, "alpha": 102.63, "beta": 96.05, "gamma": 103.51}, "sites": [["N", "2i", 0.1451, 0.2847, 0.193], ["H", "2i", 0.1462, 0.2003, 0.3643], ["H", "2i", 0.1582, 0.4131, 0.0478], ["H", "2i", 0.2187, 0.8205, 0.4808], ["H", "2i", 0.2451, 0.4616, 0.5204], ["H", "2i", 0.2613, 0.6751, 0.1995], ["H", "2i", 0.3733, 0.7611, 0.5698], ["H", "2i", 0.4329, 0.8395, 0.4452], ["Cd", "2i", 0.247, 0.0388, 0.9282], ["C", "2i", 0.1692, 0.2974, 0.3312], ["C", "2i", 0.1771, 0.4235, 0.1443], ["C", "2i", 0.2281, 0.4541, 0.4243], ["C", "2i", 0.237, 0.5797, 0.2349], ["C", "2i", 0.2622, 0.5988, 0.3791], ["C", "2i", 0.3276, 0.7702, 0.4774], ["O", "2i", 0.0837, 0.1313, 0.1029], ["I", "2i", 0.1886, 0.1866, 0.7156], ["I", "2i", 0.3774, 0.7438, 0.8945]]}}, "notes_on_the_results": {"notes": ["DFT reaches this structure both by itself and after a learned potential has taken the relaxation's first steps. No distortion of lower symmetry was looked for, except any that an order of spins or orbitals brings, so the crystal may be unstable against one.", "Through its 2 O and 3 I, Cd shares edges with 2 Cd. That count leaves out N and C.", "The strongest bonds, judged by their lengths, form chains, and the shortest contact between those is H–H at 2.47 Å. Between atoms other than H it is C–C at 3.50 Å.", "The relaxed crystal is itself among the listed phases, and the Materials Project or the COD lists a sample in its space group.", "No moments survive from a start with parallel spins.", "The band gap is indirect, from the zone-boundary point k = (0.5, 0, −0.5) to the zone-boundary point k = (0.5, −0.5, 0.5). The least direct gap lies at the zone-boundary point k = (0.5, 0, −0.5). Here k is in the reciprocal axes of the conventional cell."]}, "run_times": {"relaxation_and_ground_state": ["The learned potential PET-MAD, first guess at the structure, which DFT may not use (36 atoms): 28 s on 4 vCPUs (AMD EPYC).", "r²SCAN+rVV10 single point, 3 runs (36 atoms): from 6 s (12 k-points) to 18 s (24 k-points, spin-polarised) on 16 vCPUs (AMD EPYC), summing to 37 s.", "r²SCAN+rVV10 relaxation, 4 runs (36 atoms): from 16 s (12 k-points, 6 steps) to 33 s (20 k-points, 12 steps) on 16 vCPUs (AMD EPYC), summing to 95 s.", "r²SCAN+rVV10 single point with band energies, 3 runs (36 atoms, 24 k-points): from 14 s (bands at 15 k-points) to 21 s (bands at 86 k-points) on 16 vCPUs (AMD EPYC), summing to 52 s.", "r²SCAN+rVV10+SOC single point with band energies, 2 runs (36 atoms, 12 k-points): 35 s (bands at 12 k-points) and 39 s (with a search for the band edges over many further k-points) on 16 vCPUs (AMD EPYC).", "Together these used 71 vCPU-minutes."]}}